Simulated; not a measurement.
{"formula": "KH3Se2O6", "space_group": "Pbcn", "property": "a U for most anions' p and metals' d shells, and the gap", "method": {"name": "ACBN0, starting from the crystal as relaxed in r²SCAN+rVV10", "program": "Octopus 16.4; Quantum ESPRESSO 7.5", "run_in": "PBEsol+U by ACBN0", "as_run": ["Octopus calculated a U, less its J, for each shell below, from its own orbitals and occupations by ACBN0, self-consistently in PBEsol, without spin or spin–orbit coupling and with no atom moved."], "by_quantity": ["band gap: PBEsol with ACBN0's U's"], "in_general": "ACBN0 gives most anions' p shells and most metals' filled or filling d shells a U, from their Hartree–Fock energy, self-consistently in PBEsol without spin–orbit coupling. Its orbitals aren't orthogonalised, which can change gaps by 1 eV. A magnet starts from its ground state's order, and its orbitals' states aren't searched. On 67 crystals, four magnetic, our tests missed measured gaps by 0.5 eV on average, and by up to 2.4. Octopus calculates the U's and the bands, and Quantum ESPRESSO checks the gap with the same U's. Our own scripts read the gaps from them.", "caveats": ["In the real crystal, the H of each of the shortest hydrogen bonds lies in one of two places at random. Here it lies midway between them."]}, "notes": ["Octopus calculated a U, less its J, for each shell below, from its own orbitals and occupations by ACBN0, self-consistently in PBEsol, without spin or spin–orbit coupling and with no atom moved.", "The band edges were sought on the k-mesh, and at the ground state's own edges and nearest valleys."], "structure": {"cell": {"a": 15.927, "b": 6.075, "c": 6.246}, "sites": [["K", "4c", 0, 0.1815, 0.25], ["H", "4c", 0, 0.62, 0.25], ["H", "8d", 0.1751, 0.0649, 0.5356], ["Se", "8d", 0.1505, 0.3208, 0.7971], ["O", "8d", 0.0638, 0.3894, 0.6443], ["O", "8d", 0.1124, 0.1091, 0.9359], ["O", "8d", 0.2103, 0.1889, 0.5973]], "relaxed_in": "r²SCAN+rVV10", "starting_structure": "a calculated one from the Materials Project"}, "values": {"band_gap_by_ACBN0_in_eV": 5.53, "mean_U_of_the_most_electronegative_anion's_p_shell_by_ACBN0_in_eV": 6.8}, "notes_on_the_results": {"notes": ["Hubbard U: O1 2p 6.80, O2 2p 6.66, O3 2p 6.81 and Se 4p 0.36 eV. No other shell gets one. A state counts towards a U by its share on that shell, so the U is smaller, often by half, where the shell's band mixes with another.", "Band gap: those U's give 5.53 eV (Quantum ESPRESSO, which checks it, gives 5.54 eV). It is direct. In plain PBEsol, on the same structure, the gap is 4.54 eV."]}, "run_times": {"this_calculation": ["Octopus, PBEsol ACBN0 self-consistent DFT+U ground state with a second run without U (48 atoms, 32 k-points, 36×38×94 real-space grid): 3.3 h on 60 vCPUs (Intel Xeon)."]}}